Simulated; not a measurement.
{"step": "Si–O + H₂ → Si–H + H–O", "site": "one of the stack's own Si–O bonds", "place": "0.2 Å into the amorphous SiO₂ from interface 1, the Si face, (0001), of 4H-SiC under SiO₂", "stack": "SiO₂ on the polar faces of 4H-SiC (model 3)", "series": ["the reactions of one bond (at Si168–O253, one of the stack's own Si–O bonds) in a stack of SiO₂ on the polar faces of 4H-SiC (model 3), by the reagent"], "model": "The clean cell has 280 atoms and is 11.1 × 11.1 Å in the plane. It repeats 15 Å of 4H-SiC and 12 Å of amorphous SiO₂, with no vacuum. In the plane the 4H-SiC has r²SCAN's lattice constant (a = 3.078 Å). The film is one small, fully bonded network of about 2.2 g/cm³, which stands in for the glass. Interface 1 has 11 Si–O bonds to the film, with one C adatom on a hollow between three Si (the H3 site). Interface 2 has six C–Si and three C–O bonds to the film. The cell is one of 48 networks that were annealed by switching bonds under a model of springs, with eight H atoms on chosen sorts of site. The learned potential PET-MAD relaxed the lowest, and r²SCAN chose among eight for a low energy, a clean gap, a small field in the channel and a usual density. The cell was aged until 47 anneals and pushes with PET-MAD proposed nothing that r²SCAN put 0.01 eV lower. r²SCAN then relaxed its atoms and its period. A real interface has many local structures, and this is only one.", "method": "Plane-wave PAW DFT in our DFT code, with waves that fade out about a cutoff of 510 eV and end at 561, the one k-point (¼, ¼, ¼) and 0.01 eV of Gaussian smearing. A model of springs sketched routes for this step, with its possible partners and the sides from which they meet. PET-MAD and another learned potential followed those, and proposed 2 routes. The meta-GGA r²SCAN took a single point at each one's top, and relaxed the ends of each, with all atoms free in a fixed lattice. It ran a climbing-image nudged elastic band of five inner images on 1 of them. That path dipped under an end, so it was run again from the dip. The screened hybrid HSE06 then relaxed that route's ends and band again. The values in the double range-separated hybrid HISS are single points on HSE06's structures. The values in r²SCAN+rVV10 and the GGA RPBE are single points on r²SCAN's structures. The periodic images of each stage's fitted dipole are removed by this study's own model of layered dielectrics. Every functional's start, top and end were solved with a search for lower electronic states. This is one step at one site of one model, and another mechanism can be lower. The energies have no vibrations, tunnelling or temperature.", "known_errors": "Against 10 measured activation energies of H₂'s reaction with dangling bonds and of the H's loss, with zero-point terms, HSE06 was 0.35 eV off on average (16% of their size). That missed our marks, but beat predicting no change between like cases. The others' mean misses were: HISS 0.36 eV (17%), r²SCAN 0.39 eV (18%). At the Si and Ge of a channel, its barriers counted from H₂ in the gas were on average 0.33 eV too low (21%), and its energies to free an H atom 0.48 eV too high (18%). Some of the measured barriers count from H₂ dissolved in the oxide, which could move that first error by 0.1 eV (6%) either way. Those are all in Si, SiGe, SiC or SiO₂, and no other material's, passivant's or step's energy was checked. In 162 cases drawn at random, a wider search from another seed found a top over 0.1 eV lower in r²SCAN for 11, by up to 1.05 eV (65% of its barrier). In 124 cases, VASP's r²SCAN barrier on the same structures differed by 0.01 eV on average (0.9%).", "conventions": "The reaction energy is the end's less the start's. Each is this route's own local minimum, with the reactants or the products side by side, and their lowest form can lie well under it. Atoms keep their numbers in the clean stack, but for added ones and the site's own H, which follow those, and z runs across the layers. Each near atom is given in one periodic image, so a bond may cross the cell's edge. An IAO charge is an atom's charge in our DFT code's intrinsic atomic orbitals.", "bonds_in_HSE06": {"broken": ["Si168–O253", "H281–H282"], "formed": ["Si168–H281", "O253–H282"]}, "barrier_eV": {"HSE06": 2.02, "HISS": 2.19, "r²SCAN": 2.07, "r²SCAN+rVV10": 2.07, "RPBE": 1.93}, "reverse_barrier_eV": {"HSE06": 1.92, "HISS": 2.07, "r²SCAN": 1.86, "r²SCAN+rVV10": 1.83, "RPBE": 1.91}, "reaction_energy_eV": {"HSE06": 0.11, "HISS": 0.12, "r²SCAN": 0.21, "r²SCAN+rVV10": 0.24, "RPBE": 0.02}, "eV over the neutral site alone and H₂ in the gas": {"start": {"HSE06": 0.14, "HISS": 0.11, "r²SCAN": 0.05, "r²SCAN+rVV10": -0.06, "RPBE": 0.36}, "top": {"HSE06": 2.17, "HISS": 2.3, "r²SCAN": 2.12, "r²SCAN+rVV10": 2.01, "RPBE": 2.29}, "end": {"HSE06": 0.25, "HISS": 0.23, "r²SCAN": 0.26, "r²SCAN+rVV10": 0.18, "RPBE": 0.38}}, "agreement_of_the_functionals": {"spread_of_the_barrier": "0.26 eV, or 13% of HSE06's barrier", "all_give_the_reaction_energy_one_sign": true}, "paths": {"HSE06": {"distance_along_it_angstrom": [0.0, 1.13, 3.09, 4.82, 6.91, 8.35, 9.41], "uncorrected_energy_eV": [0.0, 0.03, 0.34, 2.03, 0.64, 0.29, 0.11], "lengths_angstrom": {"Si168–O253": [1.69, 1.69, 1.7, 1.97, 2.98, 3.48, 3.75], "Si168–H281": [4.48, 4.02, 2.99, 1.73, 1.45, 1.47, 1.47], "O253–H282": [3.64, 2.86, 2.03, 1.16, 0.95, 0.96, 0.96], "H281–H282": [0.74, 0.74, 0.74, 1.03, 2.13, 2.88, 2.23]}}, "r²SCAN": {"distance_along_it_angstrom": [0.0, 1.48, 3.37, 5.0, 7.38, 8.82, 10.13], "uncorrected_energy_eV": [0.0, 0.05, 0.42, 2.07, 0.55, 0.38, 0.21], "lengths_angstrom": {"Si168–O253": [1.69, 1.69, 1.71, 2.01, 3.17, 3.6, 3.76], "Si168–H281": [4.53, 3.91, 2.9, 1.72, 1.45, 1.47, 1.47], "O253–H282": [3.73, 2.64, 2.01, 1.17, 0.96, 0.96, 0.96], "H281–H282": [0.74, 0.74, 0.74, 1.02, 2.18, 2.87, 2.22]}}}, "hydrogen's_vibrations_in_r²SCAN": {"moving_atoms_with_all_others_held": ["H281", "H282"], "harmonic_modes_per_cm": {"start": [129, 221, 308, 338, 491, 4429], "top": ["1063i", 629, 1032, 1173, 1783, 1883], "end": [471, 763, 791, 825, 2256, 3711], "H₂ in the gas": [4437]}, "zero_point_energy_to_add_eV": {"barrier": {"H": 0.036, "D": 0.026}, "top_over_H₂_in_the_gas": {"H": 0.13, "D": 0.09}, "reverse_barrier": {"H": -0.144, "D": -0.102}, "reaction_energy": {"H": 0.18, "D": 0.127}}}, "rates": {"about": "Estimates as (kT/h) exp(−barrier/kT), with any zero-point term above, and with no entropy or tunnelling. They are for atoms that already lie as at that end, so the supply of a reactant isn't in them. A barrier under 0.15 eV has none, nor has a path with no top between its ends, or an end that is held or that lies over a dip. The isotope ratio is from the harmonic partition functions of the modes above. An error of 0.1 eV is a factor of 18 at 125 °C, and of 6 at 400 °C.", "forward at 125 °C": {"log10_per_second": {"HSE06": -13.1, "HISS": -15.3, "r²SCAN": -13.7, "r²SCAN+rVV10": -13.7, "RPBE": -12.0}, "spread_in_decades": 3.3, "rate_over_that_with_D_for_every_moving_H": 1.7}, "forward at 400 °C": {"log10_per_second": {"HSE06": -2.2, "HISS": -3.5, "r²SCAN": -2.6, "r²SCAN+rVV10": -2.6, "RPBE": -1.6}, "spread_in_decades": 1.9, "rate_over_that_with_D_for_every_moving_H": 1.9}, "reverse at 125 °C": {"log10_per_second": {"HSE06": -9.6, "HISS": -11.5, "r²SCAN": -8.8, "r²SCAN+rVV10": -8.4, "RPBE": -9.4}, "spread_in_decades": 3.1, "rate_over_that_with_D_for_every_moving_H": 4.1}, "reverse at 400 °C": {"log10_per_second": {"HSE06": -0.1, "HISS": -1.3, "r²SCAN": 0.3, "r²SCAN+rVV10": 0.5, "RPBE": -0.1}, "spread_in_decades": 1.8, "rate_over_that_with_D_for_every_moving_H": 2.6}}, "electrons_in_HSE06": {"gap of 4H-SiC, eV": 3.13, "start": {"iao_charges": {"H281": 0.01, "H282": -0.01, "Si168": 1.26, "O253": -0.9}}, "top": {"iao_charges": {"H281": -0.23, "H282": 0.32, "Si168": 1.12, "O253": -0.86}}, "end": {"iao_charges": {"H281": -0.13, "H282": 0.4, "Si168": 0.9, "O253": -0.84}}}, "ends_in_HSE06": {"start": [{"atom": "H281", "bonds_angstrom": {"H282": 0.742}}, {"atom": "H282", "bonds_angstrom": {"H281": 0.742}}, {"atom": "Si168", "bonds_angstrom": {"O253": 1.688, "C152": 1.88, "C154": 1.9, "C155": 1.923}, "bond_angles_degrees": [99.7, 105.5, 106.8, 110.5, 114.4, 120.2]}, {"atom": "O253", "bonds_angstrom": {"Si194": 1.66, "Si168": 1.688}, "bond_angles_degrees": [135.6]}], "end": [{"atom": "H281", "bonds_angstrom": {"Si168": 1.473}}, {"atom": "H282", "bonds_angstrom": {"O253": 0.958}}, {"atom": "Si168", "bonds_angstrom": {"H281": 1.473, "C155": 1.881, "C154": 1.896, "C152": 1.897}, "bond_angles_degrees": [106.8, 108.0, 108.8, 108.9, 111.1, 113.0]}, {"atom": "O253", "bonds_angstrom": {"H282": 0.958, "Si194": 1.613}, "bond_angles_degrees": [121.8]}]}, "near_atoms_in_HSE06_angstrom": {"start": {"H282": [1.85, -1.75, 1.6], "H281": [2.26, -1.88, 1.0], "O253": [-0.85, -0.2, -0.3], "Si168": [-0.51, 0.08, -1.93], "O269": [0.29, 2.05, 1.52], "Si194": [-1.89, -1.19, 0.54], "C154": [0.9, -1.06, -2.52], "O223": [0.5, -3.02, -0.44], "O254": [1.97, 2.09, -0.49], "C155": [-0.03, 1.84, -2.53], "O231": [-2.3, 2.03, 1.54], "O265": [-1.2, -2.39, 1.36], "Si217": [-1.03, 2.93, 1.26], "C152": [-2.19, -0.32, -2.68], "O257": [2.62, 1.04, 1.85], "O264": [-1.13, 3.36, -0.29], "Si167": [0.46, -2.82, -2.06], "Si173": [1.74, 2.3, -2.1], "O248": [-2.9, -0.4, 1.54], "O261": [-2.81, -1.96, -0.52], "Si191": [-3.48, 1.05, 1.14], "Si171": [-1.25, 3.16, -1.93], "Si166": [-2.66, -2.04, -2.13], "O225": [1.59, -0.63, 3.71], "Si178": [-3.48, 0.93, -2.08], "H182": [4.27, -0.11, 0.21], "Si190": [2.85, 0.27, 3.26], "Si139": [0.86, -1.06, -4.5], "O243": [0.23, -4.39, 1.85], "Si140": [-0.03, 1.86, -4.49], "O278": [3.56, -3.28, -0.59], "O275": [4.15, -0.66, 3.06], "O277": [5.01, -2.64, 1.5]}, "top, those over 0.1 Å from the start": {"H282": [0.0, 0.0, 0.0], "H281": [0.75, 0.36, -0.6], "O253": [-1.1, -0.35, -0.09], "Si168": [-0.38, 0.1, -1.87], "Si194": [-2.16, -1.38, 0.69], "O223": [0.42, -2.94, -0.39], "O254": [2.07, 2.25, -0.49], "O231": [-2.19, 1.78, 1.63], "O265": [-1.4, -2.57, 1.46], "Si217": [-1.04, 2.83, 1.28], "O264": [-1.22, 3.27, -0.26], "O248": [-3.19, -0.55, 1.61], "O261": [-2.94, -2.09, -0.5]}, "end, those over 0.1 Å from the start": {"H282": [-0.71, 0.1, 1.65], "H281": [-0.49, 0.27, -0.56], "O253": [-0.78, -0.85, 1.55], "Si168": [-0.42, 0.19, -2.03], "Si194": [-2.17, -1.55, 1.12], "O223": [0.22, -2.95, -0.33], "C155": [0.01, 1.91, -2.64], "O231": [-2.17, 1.6, 1.54], "O265": [-1.88, -3.08, 1.54], "Si217": [-1.09, 2.75, 1.24], "O264": [-1.21, 3.21, -0.3], "Si167": [0.41, -2.8, -1.96], "O248": [-3.43, -0.65, 1.65], "O261": [-2.48, -1.74, -0.45], "Si191": [-3.56, 0.9, 1.16], "Si166": [-2.58, -1.98, -2.05]}}, "run_times": ["r²SCAN relaxation in our DFT code (280 atoms): 40 s on 16 vCPUs (AMD EPYC).", "r²SCAN single point with a search for lower states in our DFT code, 4 runs (280 to 282 atoms): 90 to 127 s each on 16 vCPUs (AMD EPYC, Intel Xeon).", "sketches of the reaction's routes from a model of springs: 4 s on 2 vCPUs (Intel Xeon).", "searches for saddles and their ends with a learned potential, and not DFT (282 atoms): 35 s on one shared H100.", "r²SCAN single point in our DFT code, 2 runs (282 atoms): 45 to 68 s each on 16 vCPUs (AMD EPYC, Intel Xeon 6975P-C).", "r²SCAN relaxation of a reaction's end in our DFT code, 5 runs (282 atoms): 85 to 223 s each on 16 vCPUs (AMD EPYC, Intel Xeon).", "search of the reaction's routes with the learned potential PET-MAD (282 atoms): 1,275 s on 16 vCPUs (AMD EPYC).", "r²SCAN elastic band in our DFT code (282 atoms): 3,171 s on 16 vCPUs (Intel Xeon).", "r²SCAN relaxation of a reaction's end in our DFT code (282 atoms): 10 s on one H100.", "r²SCAN elastic band in our DFT code (282 atoms): 136 s on one H100.", "HSE06 relaxation in our DFT code (280 atoms): 263 s on 16 vCPUs (AMD EPYC).", "HSE06 single point with a search for lower states in our DFT code (280 atoms): 31 s on one H200.", "HSE06 relaxation of a reaction's end in our DFT code (282 atoms): 244 s on 16 vCPUs (AMD EPYC).", "HSE06 relaxation of a reaction's end in our DFT code (282 atoms): 14 s on one H100.", "HSE06 elastic band in our DFT code (282 atoms): 221 s on one H100.", "HSE06 single point with a search for lower states in our DFT code, 3 runs (282 atoms): 30 to 38 s each on one H100.", "HISS single point with a search for lower states in our DFT code, 3 runs (282 atoms): 49 to 82 s each on one H100.", "HISS single point with a search for lower states in our DFT code (280 atoms): 70 s on one H200.", "RPBE single point with a search for lower states in our DFT code, 4 runs (280 to 282 atoms): 58 to 137 s each on 16 vCPUs (AMD EPYC, Intel Xeon).", "r²SCAN+rVV10 single point with a search for lower states in our DFT code, 4 runs (280 to 282 atoms): 98 to 174 s each on 16 vCPUs (AMD EPYC, Intel Xeon).", "r²SCAN displacements of hydrogen in our DFT code, 3 runs (282 atoms): 372 to 605 s each on 16 vCPUs (Intel Xeon)."]}